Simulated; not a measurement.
{"formula": "TaIr", "space_group": "Pmma", "property": "vacancy", "of": {"defect": "Ir vacancy", "site": ["Ir", "2f", 0.25, 0.5, 0.5433], "charge": 0}, "method": {"name": "r²SCAN supercell, relaxed in a fixed cell", "program": "dft", "known_error": "In 25 pure metals the vacancy's energy was 0.3 eV from the measured one on average and up to 1.1 eV off; no alloy or metallic compound was checked, and of magnetic compounds only two oxides, whose O vacancies were 0.3 and 0.9 eV too high."}, "notes": ["It is in a supercell of 72 atoms that repeats every 9.7 Å.", "In the compound the chemical potential of Ir is at most its element's, and wherever it is lower, the vacancy costs less by as much.", "An element's sites are numbered in the order in which the structure lists them.", "The values leave out spin–orbit coupling.", "The remaining notes are on the crystal's structure and ground state.", "A real form can lie above another if it is made at high pressure or temperature. DFT can also misrank two forms, as r²SCAN puts rutile above anatase, and hcp Co above bcc."], "structure": {"cell": {"a": 13.774, "b": 2.86, "c": 4.828}, "sites": [["Ta", "2e", 0.25, 0, 0.054], ["Ta", "4i", 0.0856, 0, 0.6753], ["Ir", "2f", 0.25, 0.5, 0.5433], ["Ir", "4j", 0.082, 0.5, 0.1769]], "relaxed_in": "r²SCAN", "starting_structure": "a measured one from the Crystallography Open Database"}, "values": {"formation_energy_with_its_atom_put_in_its_element_eV": 3.2, "the_same_with_no_atom_moved_eV": 3.76, "element_as": "fcc Ir (space group Fm-3m)", "change_of_net_moment_muB": 0.0}, "ground_state": {"method": "r²SCAN", "program": "dft", "energy_above_hull_meV_per_atom": 10, "magnetic_order": "none"}, "notes_on_the_results": {"notes": ["Of the sites that DFT relaxed, the cheapest is Ir1.", "Relaxing moves the nearest atoms: 8 Ta by between 0.14 Å inwards and 0.13 Å outwards; 4 Ir by under 0.01 Å on average.", "The final run's finer k-points raised the vacancy's energy by 0.09 eV, which is included. A learned potential (PET-OMat) gave DFT its first guesses, and found no other low minimum by pushing the atoms around this vacancy. Also relaxed: Ir2, 0.06 eV higher (its largest move is Ir's 0.22 Å).", "The remaining notes are on the crystal's structure and ground state.", "The crystal lies 10 meV per atom above another structure of this formula, one built by analogy in space group Cmcm."]}, "run_times": {"this_property": ["The learned potential PET-OMat, relaxations of a supercell with a vacancy (71 atoms, 2 defect positions): 36 s on 16 vCPUs (AMD EPYC).", "r²SCAN relaxation in a fixed cell, 3 runs (18 k-points): from 1.8 min (72 atoms, 5 steps) to 3.2 min (71 atoms, 8 steps) on 16 vCPUs (AMD EPYC), summing to 7.4 min.", "r²SCAN single point, 9 runs: from 16 s (12 atoms, 864 k-points) to 4.8 min (71 atoms, 144 k-points) on 16 vCPUs (AMD EPYC), summing to 21 min.", "r²SCAN single point (12 atoms, 108 k-points): 16 s on 4 vCPUs (AMD EPYC).", "Together these used 7.8 vCPU-hours.", "Its runs, timed or not, include those on the perfect crystal, but not any shared ones behind its element's energy."]}}